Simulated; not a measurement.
{"formula": "PtCu3", "space_group": "I4/mmm", "property": "Bader charges", "method": {"name": "r²SCAN, with Bader's analysis of the density", "program": "our DFT code", "known_error": "In our tests on over 100 crystals, our DFT code's and VASP's mean charges of an element differed by 0.01 e in the median, and by about 0.3 e at most, in perchlorates, where our DFT code's match a calculation with all the electrons."}, "notes": ["A Bader charge is not an oxidation state: in a salt it's usually smaller, and in an alloy it also counts how the atoms share the space.", "Our own script averages the atoms' charges, and gives any maximum of the density on a bond between two like atoms of a non-metal or metalloid to those atoms.", "Electrons between the atoms, as in an electride, count as an atom's unless the density has a maximum there.", "The values leave out spin–orbit coupling."], "structure": {"cell": {"a": 3.72, "c": 14.45}, "sites": [["Pt", "4e", 0, 0, 0.1248], ["Cu", "4c", 0, 0.5, 0], ["Cu", "4d", 0, 0.5, 0.25], ["Cu", "4e", 0, 0, 0.3743]], "relaxed_in": "r²SCAN", "starting_structure": "a calculated one from the Alexandria database"}, "values": {"mean_charges_e": {"Pt": -0.69, "Cu": 0.23}, "mean_basin_volumes_Å3": {"Pt": 17.7, "Cu": 10.8}}, "ground_state": {"method": "r²SCAN", "program": "our DFT code", "energy_above_hull_meV_per_atom": 0, "magnetic_order": "none"}, "run_times": {"this_property": ["Our DFT code, r²SCAN single point with Bader charges (8 atoms, 1,125 k-points): 31 s on 4 vCPUs (AMD EPYC)."]}}